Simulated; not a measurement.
{"formula": "TiPdZnIn", "space_group": "F-43m", "property": "optical response and colour of a metal", "method": {"name": "r²SCAN", "program": "dft", "known_error": "In our tests on 21 metals, its reflectance near 633 nm missed the measured one by 4 percentage points in the median, but by 19 to 28 in copper, TiN and AuAl₂, and in an earlier test by 38 in VN."}, "notes": ["The spectrum is that of independent particles, without local fields or spin–orbit coupling. The free electrons' damping isn't calculated, but taken as 0.1 eV. The transitions between bands are smeared by 0.1 eV, and their lifetimes, which would smooth peaks and dips, are left out.", "A reflectance is a flat surface's at normal incidence, and the colour is that of its mirror reflection in daylight. They and ε are means over polarisations. The film is free-standing and has that mean ε, and the sunlight is AM1.5G. The sphere is far smaller than the wavelength, and a value for a range is a mean over photon energy. The dip is the lowest clear local minimum from 390 to 750 nm, and its place is only rough.", "The lowest plasmon is taken as the first energy at which ε₁ rises through zero with an ε₂ under 2, or under 5 if that zero is sharp. The strongest peak of energy loss can lie far higher. Over 8 eV ε₁ often grazes zero, so the plasmon can be many eV wide, and another zero could have counted. Its energy hasn't been tested against measurement."], "structure": {"cell": {"a": 6.399}, "sites": [["Ti", "4a", 0, 0, 0], ["Pd", "4c", 0.25, 0.25, 0.25], ["Zn", "4d", 0.75, 0.75, 0.75], ["In", "4b", 0.5, 0.5, 0.5]], "relaxed_in": "r²SCAN", "starting_structure": "a calculated one from the Alexandria database"}, "values": {"unscreened_plasma_energy_of_free_electrons_eV": 4.14, "lowest_plasmon_eV": 12.96, "interband_onset_eV": null, "reflectance_percent": {"450 nm": 39, "550 nm": 41, "633 nm": 44, "650 nm": 46}, "permittivity_at_633_nm": {"ε1": 2.5, "ε2": 13}, "dip_in_reflectance": {"wavelength_nm": 480, "reflectance_percent": 36}, "interband_ε2": {"0.5 eV": 7.2, "0.75 eV": 18, "1 eV": 26, "1.25 eV": 33, "1.5 eV": 19, "2 eV": 13, "3 eV": 23, "5 eV": 11}, "colour_CIELAB": {"L*": 70, "a*": 4, "b*": 1, "C*": 4}, "sunlight_absorbed_by_an_opaque_piece_percent": 50, "daylight_through_a_10_nm_film_percent": 35, "absorption_of_a_small_sphere_in_water_um2_per_um3": {"400 to 700 nm": 11, "700 to 1350 nm": 5.8}, "mean_interband_ε2_from_800_to_2500_nm": 22}, "ground_state": {"method": "r²SCAN", "program": "dft", "energy_above_hull_meV_per_atom": 82, "magnetic_order": "none"}, "notes_on_the_results": {"notes": ["The mean ε₁ first rises through zero at 0.66 eV, but with an ε₂ of 17 that is too damped to count as a plasmon. The lowest zero that is sharp, or has little loss, is the plasmon at 12.96 eV.", "Up to 8 eV, the mean ε₂ of the transitions between bands has 5 peaks, of which the lowest in energy and the most prominent are 31 at 1.2 eV, 26 at 3.1 eV, 19 at 3.9 eV and 14 at 5.2 eV. It is already over 1 at 0.3 eV, the lowest energy that is looked at, so no onset is given. A clear window, in which it stays under 1 just above the plasmon, is looked for only where the plasmon lies under 5 eV.", "Between 0.5 and 5 eV, a small sphere of it in water absorbs with its most prominent peak at 4.80 eV, where its cross-section for each volume is 53 μm² per μm³ and ε is −3.0 + 9.7i. The sphere's plasmon needs ε₁ near −3.5 and a small ε₂."]}, "run_times": {"this_property": ["r²SCAN single point with independent-particle optics (4 atoms, 1,024 k-points, 59 bands, k·p interpolation between the k-points): 27 s on 4 vCPUs (AMD EPYC)."]}}